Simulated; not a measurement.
{"formula": "Sc4C2BiP", "space_group": "P-6m2", "property": "electric field gradients and quadrupole couplings", "method": {"name": "r²SCAN", "program": "dft", "known_error": "In our tests on 74 crystals, 83 quadrupole couplings of various elements lay typically 10% from the measured ones, and within 25% four times in five, though small ones can be far off."}, "notes": ["The gradients are for atoms at rest. Vzz is the tensor's principal value of largest size. A coupling is the size of eQVzz/h, for the isotope's tabulated quadrupole moment Q (Stone, IAEA, INDC(NDS)-0833, 2021, and for Bi arXiv:2503.19488). A site's number counts its element's sites in the structure's order. The gradients are calculated with harder PAW data than usual, which can change the gradients at elements other than Bi by about a tenth.", "Spin–orbit coupling is left out, which can move the gradients at and beside Bi. In our tests it moved some heavy elements' by next to nothing, and Bi's in Bi₂Se₃ by over half."], "caution": "Some of these results are doubtful; see the notes after them.", "structure": {"cell": {"a": 3.444, "c": 13.557}, "sites": [["Sc", "2g", 0, 0, 0.3689], ["Sc", "2h", "1/3", "2/3", 0.1898], ["C", "2i", "2/3", "1/3", 0.2697], ["Bi", "1a", 0, 0, 0], ["P", "1d", "1/3", "2/3", 0.5]], "relaxed_in": "r²SCAN", "starting_structure": "a calculated one from the Open Quantum Materials Database"}, "values": {"sites": {"Sc1": {"Vzz_1e21_V_per_m2": -1.46, "asymmetry": 0.0, "isotope": "45Sc", "quadrupole_coupling_size_MHz": 7.76, "highest_NQR_line_MHz": 1.66}, "Sc2": {"Vzz_1e21_V_per_m2": 2.97, "asymmetry": 0.0, "isotope": "45Sc", "quadrupole_coupling_size_MHz": 15.8, "highest_NQR_line_MHz": 3.39}, "C": {"Vzz_1e21_V_per_m2": 0.41, "asymmetry": 0.0}, "Bi": {"Vzz_1e21_V_per_m2": -89.5, "asymmetry": 0.0, "Vzz_axis": "along c", "isotope": "209Bi", "quadrupole_coupling_size_MHz": 913, "highest_NQR_line_MHz": 152}, "P": {"Vzz_1e21_V_per_m2": -3.73, "asymmetry": 0.0}}}, "ground_state": {"method": "r²SCAN", "program": "dft", "energy_above_hull_meV_per_atom": 50, "magnetic_order": "none"}, "notes_on_the_results": {"notes": ["By Löwdin's projections, Bi's p orbital along the axis of Vzz holds 1.48 electrons, and the two across it 1.06 each on average. These counts move charge from anions to cations, so they compare only between sites with like neighbours, and to about 0.03 electron. In our tests such counts followed large changes of a gradient, but not always those of about 10%.", "At Sc1, Sc2, C and P, a coarser mesh of k-points may change the gradient by up to a quarter, or by 0.04 × 10²¹ V/m² where it is small."]}, "run_times": {"this_property": ["r²SCAN single point with electric field gradients (8 atoms, 3,456 k-points, 800 eV cutoff): 40 s on 16 vCPUs (AMD EPYC).", "r²SCAN single point with electric field gradients (8 atoms, 1,805 k-points, 800 eV cutoff): 61 s on 4 vCPUs (AMD EPYC).", "r²SCAN single point (8 atoms, 784 k-points): 23 s on 4 vCPUs (AMD EPYC).", "Together these used 16 vCPU-minutes."]}}